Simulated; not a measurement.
{"material": "amorphous Si₇₄La₂₆ oxide", "family": "optical oxide films and glasses", "design": {"base": "Si", "second": "La", "second_percent": 26, "third": null, "third_percent": 0, "fourth": null, "fourth_percent": 0}, "nominal_atomic_percent": {"La": 9.06, "O": 65.16, "Si": 25.78}, "method": "One cell of this glass, which learned potentials quenched from the melt and DFT then relaxed. One cell's values scatter about the glass's. Springs kept the hot anions from pairing. So fast a quench leaves more disorder than a real glass has, and the composition may really crystallise or unmix. VASP then calculated the cells in r²SCAN+rVV10 at one k-point, without spin. A cell counts as relaxed if no force is over 0.15 eV/Å. A learned potential proposes how the ions follow a strain or a field, and directions in which it slides are pinned. That can leave one cell's modulus a fifth too high. The moduli are Voigt's averages, an upper bound. Neighbours are counted within 1.32 times the cation's usual distance to its three nearest anions, and their means are over the cations. The mean bond length averages each kind of bond's median. The formation energy is from the elements' crystals and molecules, whose runs had their own cutoff and k-meshes, with no correction. The electrons' responses are plain r²SCAN's. The spectrum is of independent electrons on a finer mesh, with the empty bands raised by HSE06's shift. Tauc's line is fitted where α is 30,000 to 200,000 per cm, and no gap is given where it ends well below the cells' lowest transitions. The index is at 633 nm, from ε∞ in a finite field, with that spectrum's dispersion.", "check_against_measurements": {"summary": "Against measurements on dense films and bulk glasses of oxides and oxynitrides, this method's mean error, and its root-mean-square error in a change, were: density 1% low and 5% (45 cases); Young's modulus 18% low and 21% (29 cases); index 1% high and 3% (34 cases); dielectric constant κ 3% low and 37% (76 cases); Tauc gap 13% low and 23% (31 cases, and 1 with no value). Over amorphous materials of all sorts, they were 1% high and 2% for 50 bond lengths, and 1% high and 13% for 53 coordination numbers. No formation energy or thermal conductivity was compared.", "properties": {"density": {"bar": "met", "least_change_taken_as_resolved": "12%"}, "Young's modulus": {"bar": "missed, with an error in a change of 21% (23% among films), against a bar of 11% and 64% for predicting no change", "least_change_taken_as_resolved": "26%"}, "refractive index": {"bar": "missed, with an error in a change of 4.1% among films, against a bar of 3.5% and 19% for predicting no change", "least_change_taken_as_resolved": "7%"}, "dielectric constant κ": {"bar": "missed, with an error in a change of 37% (45% among films), against a bar of 15% and 90% for predicting no change", "least_change_taken_as_resolved": "57%"}, "Tauc gap": {"bar": "missed, with an error in a change of 23%, against a bar of 9% and 39% for predicting no change", "least_change_taken_as_resolved": "26%"}, "mean bond length": {"bar": "missed, with an error in a change of 2.7% among films, against a bar of 2% and 22% for predicting no change", "least_change_taken_as_resolved": "4%"}, "mean coordination number": {"bar": "missed, with an error in a change of 13% (15% among films), against a bar of 10% and 69% for predicting no change", "least_change_taken_as_resolved": "17%"}}}, "atoms_in_the_cell": {"La": 8, "O": 64, "Si": 26}, "density_g_per_cm3": 3.291, "youngs_modulus_gpa": 56.784, "mean_coordination": 4.529, "mean_bond_length_angstrom": 1.899, "formation_energy_ev_per_atom": -3.162, "bulk_modulus_gpa": 45.753, "shear_modulus_gpa": 21.956, "failures": [], "structure_from_the_learned_potential": {"cubic_cell_side_angstrom": 11.289, "positions_angstrom": {"La": [[10.918, 4.15, 7.573], [2.648, 4.116, 10.912], [5.863, 11.065, 1.193], [10.178, 11.195, 11.138], [3.229, 9.863, 3.658], [3.528, 9.114, 9.451], [1.244, 1.707, 2.296], [5.607, 6.782, 0.562]], "O": [[9.382, 5.616, 8.094], [5.497, 2.263, 1.873], [9.581, 9.25, 1.079], [4.165, 4.036, 5.706], [10.907, 10.643, 9.014], [3.093, 3.069, 2.821], [8.48, 7.054, 5.978], [0.886, 3.829, 1.258], [1.272, 0.243, 0.38], [2.523, 7.51, 7.591], [0.875, 9.442, 6.911], [7.303, 10.217, 8.13], [8.413, 0.696, 6.383], [4.9, 4.434, 0.33], [9.559, 9.699, 6.863], [1.251, 2.801, 9.139], [3.238, 9.265, 5.828], [1.606, 0.469, 4.454], [5.775, 10.017, 3.361], [10.195, 5.481, 1.588], [3.174, 1.985, 0.069], [2.258, 4.845, 7.21], [10.79, 8.073, 8.533], [10.278, 7.279, 4.111], [1.205, 8.202, 10.604], [10.727, 1.719, 5.476], [3.59, 5.846, 9.365], [7.119, 9.8, 5.648], [8.832, 3.236, 6.291], [7.077, 4.398, 1.741], [7.806, 3.155, 8.685], [8.601, 1.886, 3.938], [4.925, 1.863, 4.414], [5.685, 8.746, 9.671], [6.258, 4.112, 4.216], [2.581, 0.396, 9.291], [6.295, 2.725, 6.496], [8.169, 6.889, 0.516], [10.381, 0.809, 2.276], [1.514, 6.248, 0.965], [0.83, 5.552, 3.394], [3.298, 2.408, 7.629], [8.435, 10.668, 3.622], [8.736, 4.501, 10.78], [6.791, 8.916, 1.013], [11.186, 5.449, 5.847], [0.996, 5.972, 9.072], [3.735, 0.519, 2.499], [7.783, 8.2, 3.708], [7.934, 0.698, 1.458], [1.687, 2.898, 5.624], [7.067, 5.146, 7.081], [1.217, 0.901, 7.166], [3.818, 10.645, 11.172], [8.284, 9.09, 10.205], [10.372, 6.575, 10.625], [8.199, 5.687, 3.721], [1.935, 8.728, 2.057], [9.396, 1.941, 10.376], [3.546, 7.807, 0.193], [1.422, 7.502, 5.105], [6.848, 2.686, 11.019], [5.715, 6.341, 2.751], [7.448, 7.476, 8.299]], "Si": [[2.465, 6.035, 8.285], [8.258, 3.017, 10.25], [8.855, 0.704, 2.776], [1.975, 8.433, 6.307], [4.248, 2.009, 2.925], [7.217, 9.677, 4.029], [6.045, 3.454, 0.902], [2.901, 3.523, 6.509], [9.339, 5.771, 0.253], [1.025, 1.365, 5.63], [0.26, 6.423, 4.651], [8.29, 8.58, 0.5], [6.769, 5.206, 3.15], [2.02, 7.814, 0.772], [7.47, 3.589, 7.191], [10.837, 9.57, 7.864], [8.698, 7.071, 4.386], [8.156, 6.349, 7.382], [2.694, 0.514, 10.962], [0.496, 5.27, 1.851], [8.119, 10.431, 6.739], [5.44, 3.177, 5.201], [9.108, 1.825, 5.465], [7.168, 8.877, 9.041], [2.031, 1.626, 8.369], [0.163, 7.259, 9.718]]}}, "structure_relaxed_by_dft": {"cubic_cell_side_angstrom": 11.308, "positions_angstrom": {"La": [[10.967, 4.149, 7.518], [2.641, 4.121, 10.936], [5.851, 11.047, 1.208], [10.179, 11.165, 11.174], [3.193, 9.861, 3.697], [3.545, 9.124, 9.432], [1.22, 1.69, 2.29], [5.607, 6.768, 0.563]], "O": [[9.431, 5.6, 8.094], [5.479, 2.236, 1.855], [9.585, 9.224, 1.131], [4.168, 4.01, 5.689], [10.872, 10.68, 9.03], [3.076, 3.025, 2.866], [8.498, 7.036, 5.987], [0.9, 3.847, 1.305], [1.266, 0.22, 0.383], [2.519, 7.512, 7.598], [0.916, 9.487, 6.99], [7.399, 10.256, 8.164], [8.464, 0.711, 6.387], [4.91, 4.425, 0.349], [9.614, 9.722, 6.833], [1.263, 2.841, 9.149], [3.267, 9.322, 5.892], [1.582, 0.489, 4.47], [5.752, 9.997, 3.39], [10.223, 5.51, 1.587], [3.151, 1.981, 0.055], [2.291, 4.844, 7.231], [10.802, 8.098, 8.544], [10.295, 7.339, 4.129], [1.21, 8.208, 10.601], [10.72, 1.784, 5.409], [3.59, 5.867, 9.398], [7.142, 9.828, 5.68], [8.822, 3.265, 6.269], [7.112, 4.333, 1.768], [7.887, 3.125, 8.693], [8.554, 1.89, 3.925], [4.977, 1.849, 4.407], [5.713, 8.777, 9.637], [6.306, 4.122, 4.26], [2.521, 0.392, 9.289], [6.298, 2.733, 6.534], [8.172, 6.879, 0.51], [10.365, 0.8, 2.297], [1.52, 6.262, 0.94], [0.851, 5.644, 3.39], [3.275, 2.365, 7.6], [8.398, 10.686, 3.615], [8.766, 4.495, 10.803], [6.78, 8.899, 1.024], [11.269, 5.534, 5.859], [0.997, 5.979, 9.071], [3.736, 0.485, 2.509], [7.78, 8.21, 3.738], [7.911, 0.683, 1.443], [1.655, 2.931, 5.638], [7.083, 5.158, 7.16], [1.11, 0.957, 7.178], [3.824, 10.672, 11.145], [8.298, 9.113, 10.266], [10.385, 6.58, 10.626], [8.246, 5.698, 3.706], [1.933, 8.74, 2.043], [9.421, 1.923, 10.448], [3.558, 7.829, 0.181], [1.432, 7.615, 5.095], [6.858, 2.699, 11.013], [5.753, 6.302, 2.732], [7.542, 7.512, 8.325]], "Si": [[2.474, 6.04, 8.301], [8.293, 3.006, 10.275], [8.826, 0.702, 2.772], [1.995, 8.482, 6.345], [4.25, 1.979, 2.936], [7.202, 9.683, 4.058], [6.061, 3.431, 0.905], [2.904, 3.52, 6.506], [9.361, 5.776, 0.247], [0.983, 1.404, 5.627], [0.283, 6.509, 4.65], [8.292, 8.569, 0.535], [6.817, 5.179, 3.158], [2.029, 7.83, 0.752], [7.487, 3.595, 7.221], [10.856, 9.599, 7.883], [8.719, 7.084, 4.395], [8.199, 6.352, 7.407], [2.677, 0.508, 10.958], [0.507, 5.306, 1.859], [8.172, 10.462, 6.744], [5.467, 3.167, 5.211], [9.098, 1.857, 5.443], [7.221, 8.907, 9.06], [1.994, 1.634, 8.369], [0.159, 7.261, 9.716]]}}, "run_times": ["melt and quench on the learned potential PET-MAD-S 1.6 (with VASP's single points, to correct its pressure), 5 runs (98 to 103 atoms): 3,770 to 8,505 s each on 4 vCPUs (AMD EPYC, Intel Xeon).", "r²SCAN+rVV10 relaxation in VASP, 6 runs (98 to 103 atoms): 391 to 676 s each on 16 vCPUs (AMD EPYC, Intel Xeon).", "r²SCAN response to a field in VASP, 4 runs (98 to 103 atoms): 1,126 to 3,069 s each on 16 vCPUs (AMD EPYC, Intel Xeon).", "r²SCAN+rVV10 force constants in VASP, 4 runs (98 to 103 atoms): 699 to 995 s each on 16 vCPUs (AMD EPYC, Intel Xeon).", "r²SCAN+rVV10 elastic constants in VASP, 6 runs (98 to 103 atoms): 903 to 1,822 s each on 16 vCPUs (AMD EPYC).", "HSE06 levels in VASP, 4 runs (98 to 103 atoms): 127 to 337 s each on 16 vCPUs (AMD EPYC, Intel Xeon).", "r²SCAN optical spectrum in VASP, 4 runs (98 to 103 atoms): 666 to 928 s each on 16 vCPUs (AMD EPYC, Intel Xeon).", "r²SCAN response to a field in VASP (again, by damped steps, as the Born charges had missed their sum rule), 3 runs (98 to 103 atoms): 1,337 to 2,629 s each on 16 vCPUs (AMD EPYC, Intel Xeon).", "melt and quench on the learned potential PET-MAD-S 1.6 (98 atoms): 5,393 s on 4 vCPUs (AMD EPYC)."]}